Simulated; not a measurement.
{"series": "Scattering at NiAl(100), ending in Al, with an ordered layer", "what_changes": "the layer", "about": "These values are gathered from the members' own records, and the series may have further members that aren't given here. A pair of members is compared in the methods that have both. The methods disagree on it if two put it in opposite orders, each by more than any stated margin, and it's otherwise too close to tell if one is within that margin. Signs are counted likewise. A percentage is null where the mean size is within the margin. Agreement between methods doesn't show that they're right.", "quantities": [{"quantity": "drift_lost", "methods_and_checks": [{"for": ["flat and bare"], "about": "Plane-wave PAW DFT in the DFT code gave the probabilities with which the face reflects each Bloch state at the Fermi level of a half-infinite crystal into each other one. Boltzmann's equation then gave what that costs a current along the face, with the crystal's own band velocities and one mean free path for all states. Nothing is fitted. Each face is flat, and was relaxed in r²SCAN in its smallest repeat. All methods share those structures. Faces and their endings were chosen by their geometry, and not by their energies. drift_lost is 0 for a face that keeps every electron's velocity along it, and 1 for a diffuse one, and it passes 1 where electrons are turned back. One minus it is the specularity that gives a thick film the same resistivity under Fuchs' boundary condition on this crystal's own Fermi surface. That isn't the one that the free-electron formula would fit, nor the share that keeps its wavevector. The added resistivity times the thickness is for one such face on a film that is much thicker than the mean free path, and doesn't depend on that path. Both are means over the current's directions in the face, unless one is named. A point defect's cross-section is the rise in drift_lost over the flat bare face's, times the area for each defect. The atoms are frozen. Left out are roughness on scales beyond the cell, any conduction by surface states or by a covering layer itself, collisions while an electron lingers at the face, and a thin film's own quantised bands. This method missed its lab check. The main method differed from 14 measured rises in resistivity of thin single-crystal films, of 6 elemental metals, by a factor of 1.8 on average (all too low), with a guessed roughness or cover and the other face diffuse. In the one magnet it was over fourfold too low. It differed from 12 measured effects of covering or roughening a face by a factor of 2.0 on average, and on differences between one metal's covers did hardly better than predicting none. Nearly all of those measurements are from one laboratory. No compound has a firm check. Earlier calculations of scattering at faces missed too. For adsorbates in eight small cells, a cutoff of 570 eV, a thicker slab and a denser self-consistent mesh each moved drift_lost by at most 1.5%, four times the summed k-points by at most 3% (but one bare face's by 7%), and a deeper and finer relaxation by at most 6%. Cells 1.5 times as wide moved it by at most 3% for four rough faces and by +13% for an oxidised one, and raised four lone adsorbates' cross-sections by 0 to 23%. A smearing of 0.2 eV can itself change a face's reflections. Quantum wave packets, in tight-binding models fitted to DFT, were run on wide unrelaxed films 4 to 10 nm thick, with a lifetime of 15 fs. Their rise over the bulk's resistivity was the following multiple of this model's for the same finite film: 1.07 to 1.4 for rough Cu(111) and Cu(100), 1.4 to 1.6 for rough Rh(111), 1.6 to 2.4 for rough Mo(100), 0.8 to 0.9 for flat Cu(111), 1.2 to 1.3 for flat Rh(111), and 1.6 to 1.9 for flat Mo(100). On flat Cu(100) they gave a rise of 2 to 4%, where this model gives under 0.5%."}, {"for": ["an ordered layer of H, with one on each of the face's smallest repeats", "an ordered layer of O, with one on each of the face's smallest repeats"], "about": "Plane-wave PAW DFT in the DFT code gave the probabilities with which the face reflects each Bloch state at the Fermi level of a half-infinite crystal into each other one. Boltzmann's equation then gave what that costs a current along the face, with the crystal's own band velocities and one mean free path for all states. Nothing is fitted. Structures were relaxed in r²SCAN (with rVV10 under a sheet), in cells about 1 nm wide, but for steps and ordered layers. A learned potential first relaxed any defects and roughness, and annealed or melted any cover that was laid at random, which may have ordered. All methods share those structures. Faces and their endings were chosen by their geometry, and not by their energies. drift_lost is 0 for a face that keeps every electron's velocity along it, and 1 for a diffuse one, and it passes 1 where electrons are turned back. One minus it is the specularity that gives a thick film the same resistivity under Fuchs' boundary condition on this crystal's own Fermi surface. That isn't the one that the free-electron formula would fit, nor the share that keeps its wavevector. The added resistivity times the thickness is for one such face on a film that is much thicker than the mean free path, and doesn't depend on that path. Both are means over the current's directions in the face, unless one is named. A point defect's cross-section is the rise in drift_lost over the flat bare face's, times the area for each defect. The atoms are frozen. Left out are roughness on scales beyond the cell, any conduction by surface states or by a covering layer itself, collisions while an electron lingers at the face, and a thin film's own quantised bands. This method missed its lab check. The main method differed from 14 measured rises in resistivity of thin single-crystal films, of 6 elemental metals, by a factor of 1.8 on average (all too low), with a guessed roughness or cover and the other face diffuse. In the one magnet it was over fourfold too low. It differed from 12 measured effects of covering or roughening a face by a factor of 2.0 on average, and on differences between one metal's covers did hardly better than predicting none. Nearly all of those measurements are from one laboratory. No compound has a firm check. Earlier calculations of scattering at faces missed too. For adsorbates in eight small cells, a cutoff of 570 eV, a thicker slab and a denser self-consistent mesh each moved drift_lost by at most 1.5%, four times the summed k-points by at most 3% (but one bare face's by 7%), and a deeper and finer relaxation by at most 6%. Cells 1.5 times as wide moved it by at most 3% for four rough faces and by +13% for an oxidised one, and raised four lone adsorbates' cross-sections by 0 to 23%. A smearing of 0.2 eV can itself change a face's reflections. Quantum wave packets, in tight-binding models fitted to DFT, were run on wide unrelaxed films 4 to 10 nm thick, with a lifetime of 15 fs. Their rise over the bulk's resistivity was the following multiple of this model's for the same finite film: 1.07 to 1.4 for rough Cu(111) and Cu(100), 1.4 to 1.6 for rough Rh(111), 1.6 to 2.4 for rough Mo(100), 0.8 to 0.9 for flat Cu(111), 1.2 to 1.3 for flat Rh(111), and 1.6 to 1.9 for flat Mo(100). On flat Cu(100) they gave a rise of 2 to 4%, where this model gives under 0.5%."}], "members": [{"member": "flat and bare", "r²SCAN": 0.025, "PBEsol": 0.023, "LAK": 0.026}, {"member": "an ordered layer of H, with one on each of the face's smallest repeats", "note": "It has one in each 8.2 Å². The layer's amount and order were imposed, and its stability wasn't tested. The layer was given the face's own period, so it can change no wavevector along it, as one with a moiré or with disorder could.", "r²SCAN": 0.008, "PBEsol": 0.011, "LAK": 0.01}, {"member": "an ordered layer of O, with one on each of the face's smallest repeats", "note": "It has one in each 8.2 Å². The layer's amount and order were imposed, and its stability wasn't tested. The layer was given the face's own period, so it can change no wavevector along it, as one with a moiré or with disorder could.", "r²SCAN": 0.34, "PBEsol": 0.349, "LAK": 0.342}], "agreement": {"margin": 0.02, "all methods": {"on_each_member's_sign": {"agree": 2, "disagree": 0, "too_close_to_tell": 1}, "on_each_pair's_order": {"agree": 2, "disagree": 0, "too_close_to_tell": 1}}, "PBEsol against r²SCAN": {"on_each_member's_sign": {"agree": 2, "disagree": 0, "too_close_to_tell": 1}, "on_each_pair's_order": {"agree": 2, "disagree": 0, "too_close_to_tell": 1}, "mean_difference": 0.00333, "mean_absolute_difference_as_percent_of_the_mean_size": 3.8, "mean_absolute_difference_in_changes_between_members_as_percent_of_their_mean_size": 3.3}, "LAK against r²SCAN": {"on_each_member's_sign": {"agree": 2, "disagree": 0, "too_close_to_tell": 1}, "on_each_pair's_order": {"agree": 2, "disagree": 0, "too_close_to_tell": 1}, "mean_difference": 0.00167, "mean_absolute_difference_as_percent_of_the_mean_size": 1.3, "mean_absolute_difference_in_changes_between_members_as_percent_of_their_mean_size": 0.3}}}]}